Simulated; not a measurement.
{"title": "Later ligand exchange, on amorphous SiO₂ with 4.1 OH per nm²: first W(NtBu)₂(NMe₂)₂ binds at O–H and loses NMe₂ as HNMe₂; and in this step the grafted group loses NMe₂ as HNMe₂ to another O–H", "sort": "later ligand exchange", "process": "Steps of this sort occur in a precursor's half-cycle of atomic layer deposition. These molecules and this surface are one of many combinations that were calculated for comparison, and need not be a working process.", "equation": "O–H* + O–W(NtBu)₂(NMe₂)* → (O)₂W(NtBu)₂* + HNMe₂", "notation": "A star marks what is bound to the surface. The atoms before a grafted atom count the surface's hydrogens that its ligands have taken, and it may be bonded to more. NtBu is tert-butylimido and NMe₂ is dimethylamido.", "surface": "amorphous SiO₂ with 4.1 OH per nm², carrying the product of O–H* + W(NtBu)₂(NMe₂)₂ → O–W(NtBu)₂(NMe₂)* + HNMe₂. Its W atom is bonded to one O of the face's own", "molecules": ["W(NtBu)₂(NMe₂)₂, bis(tert-butylimido)bis(dimethylamido)tungsten (BTBMW)", "HNMe₂, dimethylamine"], "series": [{"series": "on several surfaces: first W(NtBu)₂(NMe₂)₂ binds at X–H and loses NMe₂ as HNMe₂; and in this step the grafted group loses NMe₂ as HNMe₂ to another X–H", "what_changes": "the surface", "here": "amorphous SiO₂ with 4.1 OH per nm²"}, {"series": "on amorphous SiO₂ with 4.1 OH per nm²: first M(NtBu)₂(NMe₂)₂ binds at O–H and loses NMe₂ as HNMe₂; and in this step the grafted group loses NMe₂ as HNMe₂ to another O–H", "what_changes": "the central atom M", "here": "W"}], "method": {"slab": "The slab was cut from a glass that the learned potential PET-MAD-S 1.6 quenched from the melt, and that r²SCAN+rVV10 relaxed to zero stress. Its lower part is held, and the cut bonds there are capped with H or OH. That potential chose which silanols to condense, and annealed the top, and r²SCAN+rVV10 then chose among several forms. This is one patch of 1.5 nm² of one glass, whose sites differ from each other and from other patches'. It has strained small rings, and hollows about 5 Å deep. The first exchange was kept to silanols with another Si's within 3.2 Å, so that a second is in reach. For this record DFT relaxed all but the 34 held atoms of the slab's 138 (WSi₂₉C₁₀H₃₅N₃O₆₀), in a periodic cell of 12.05 by 12.04 Å at 91° (1.45 nm²) that is 27.5 Å high.", "dft": "Plane-wave PAW DFT in our DFT code, with a cutoff of 540 eV (around which the plane waves fade out), the Γ point alone, Gaussian smearing of 0.01 eV and a dipole correction. Each gas is one molecule in a box, at the same cutoff. Structures were converged on r²SCAN+rVV10's own forces, to 0.03 eV/Å unless a doubt says otherwise, by our optimiser, in which a learned potential only chooses the next point. Each energy is then a single point with a search for lower electronic states, magnetic ones included. The values in HSE06-D3(BJ), rev-vdW-DF2, RPBE and ωB97M-V are such single points on r²SCAN+rVV10's structures, and not those methods' own minima or saddles. RPBE has no dispersion term, so can put a state that dispersion binds, as it does a large adsorbed molecule, far too high.", "search": "Paths were searched with the potential PET-MAD (PET-MAD-S 1.6, learned from r²SCAN without spin), with D3(BJ) added. From 2 choices of reacting atoms it relaxed 224 poses with the bonds half made, tried to climb from 32 of them to saddles, and drove the bonds from 20 other starts, and found 49 paths, repeats included. A second learned potential made 168 further searches for saddles. 6 of the lowest paths were then tried in DFT. The record gives one that runs downhill from the gas if there is one, and otherwise the lowest, preferring those without side reactions. Each saddle has a negative curvature in DFT, and was followed down on both sides. A lower path, or another reaction altogether, may exist.", "zero_point_terms": "They are harmonic, from the vibrations of 16 atoms at and around the reacting bonds, with all the others held. Each is for r²SCAN+rVV10's own states, and needn't suit a method whose value is between others.", "warnings": "The optimiser's points go through the program's interface for dynamics, which can warn of a trajectory's energy whenever the search jumps to an unrelated structure. A real change of electronic state at a given structure shows against its single point, and is then listed as a doubt."}, "known_errors": ["This sort of step missed our check against measurements. Against 4 measured apparent activation energies, of silanes with silica's OH and of water with Al–CH₃, with zero-point terms added, r²SCAN+rVV10 was off by 0.27 eV on average (31% of their mean size), and too low in 2. On the same structures the error was 0.26 eV (30%) in HSE06-D3(BJ), 0.28 eV (33%) in rev-vdW-DF2, 0.48 eV (56%) in RPBE. Of 5 differences over 0.3 eV between those cases, r²SCAN+rVV10 had the right sign in 3, and was off by 0.45 eV (55%) on average. One reference was measured in supercritical CO₂, and one is our slope through two measured rates. No barrier of a metal precursor, or on a nitride, was checked. As a rough test of energies, one molecule's ligand exchanges in r²SCAN+rVV10 released this share of a whole cycle's measured heat, which includes the film's condensation: 72% for Al₂O₃.", "In 97 random steps of this kind, searched with one potential, a second search with twice the tries found a path more than 0.1 eV lower, or one with no barrier, in 16, where barriers averaged 0.9 eV. Three slower ones hadn't ended, and neither search can find a mechanism that wasn't among its routes.", "On our structures, mostly of non-metals, VASP's single points repeated 133 of r²SCAN+rVV10's barriers to 0.008 eV on average (1% of their mean size), and 159 reaction energies to 0.012 eV (1%). A finer k-mesh moved such values by under 0.01 eV on average (under 1%), and by 0.17 eV at most.", "Energies are electronic ones, extrapolated to no smearing, with no zero-point, thermal or entropy terms and no spin–orbit coupling. They hold for this slab and coverage, and the slab's size wasn't varied for this case."], "doubts": ["Some of these results are doubtful; see the notes after them."], "reacting_bonds": {"site_and_mechanism": "at an OH bonded to one Si, with that group's own hydrogen", "bonds_to_form": ["H93–N131", "W101–O92"], "bonds_to_break": ["O92–H93"], "bonds_free_to_break_or_stay": ["W101–N131"]}, "outcome": "One saddle was found on the path. The path's largest rise is from the path's end to the products apart.", "values": [{"quantity": "barrier", "definition": "The energy of the saddle less that of the surface before the step. The path itself starts 0.20 eV above the latter, and no barrier between those two was calculated.", "eV": {"r²SCAN+rVV10": 0.7, "HSE06-D3(BJ)": 0.7, "rev-vdW-DF2": 0.61, "RPBE": 0.67, "ωB97M-V": 0.72}, "agreement": "The slab's 4 methods with dispersion span 0.11 eV, or 16% of r²SCAN+rVV10's value.", "zero_point_term_to_add_eV": {"r²SCAN+rVV10": -0.01}}, {"quantity": "reverse barrier", "definition": "The energy of the saddle less that of the path's end.", "eV": {"r²SCAN+rVV10": 0.71, "HSE06-D3(BJ)": 0.66, "rev-vdW-DF2": 0.6, "RPBE": 0.2, "ωB97M-V": 0.84}, "agreement": "The slab's 4 methods with dispersion span 0.24 eV, or 34% of r²SCAN+rVV10's value.", "zero_point_term_to_add_eV": {"r²SCAN+rVV10": -0.09}}, {"quantity": "largest rise", "definition": "Each method's own largest rise from one state to a later one, between the reactants and the products, among the states that it calculated. In r²SCAN+rVV10 it's from the path's end to the products apart.", "eV": {"r²SCAN+rVV10": 0.77, "HSE06-D3(BJ)": 0.75, "rev-vdW-DF2": 0.72, "RPBE": 0.67, "ωB97M-V": 0.84}, "agreement": "The slab's 4 methods with dispersion span 0.12 eV, or 16% of r²SCAN+rVV10's value.", "zero_point_term_to_add_eV": {"r²SCAN+rVV10": -0.11}}, {"quantity": "reaction energy", "definition": "The energy of the products apart less that of the surface before the step. It's negative where the step releases energy. The surface after was relaxed from this path's end, and may not be in its lowest form.", "eV": {"r²SCAN+rVV10": 0.76, "HSE06-D3(BJ)": 0.75, "rev-vdW-DF2": 0.72, "RPBE": 0.25, "ωB97M-V": 0.72}, "agreement": "The slab's 4 methods with dispersion agree on the sign, and span 0.04 eV, or 5% of r²SCAN+rVV10's value. RPBE, without dispersion, has the same sign as r²SCAN+rVV10.", "zero_point_term_to_add_eV": {"r²SCAN+rVV10": -0.03}}, {"quantity": "reaction energy before anything leaves", "definition": "The energy of the path's end less that of the surface before the step.", "eV": {"r²SCAN+rVV10": -0.01, "HSE06-D3(BJ)": 0.03, "rev-vdW-DF2": 0.01, "RPBE": 0.47, "ωB97M-V": -0.12}, "agreement": "The slab's 4 methods with dispersion lie on both sides of zero, and span 0.15 eV.", "zero_point_term_to_add_eV": {"r²SCAN+rVV10": 0.09}}, {"quantity": "desorption energy of what leaves", "definition": "The energy of the products apart less that of the path's end. It includes the surface's relaxation afterwards, and no barrier to it was searched for.", "eV": {"r²SCAN+rVV10": 0.77, "HSE06-D3(BJ)": 0.71, "rev-vdW-DF2": 0.71, "RPBE": -0.23, "ωB97M-V": 0.84}, "agreement": "The slab's 4 methods with dispersion agree on the sign, and span 0.13 eV, or 17% of r²SCAN+rVV10's value. RPBE, without dispersion, has the opposite sign to r²SCAN+rVV10.", "zero_point_term_to_add_eV": {"r²SCAN+rVV10": -0.11}}], "notes": ["A separate search over sites and conformers found no product of this equation alone that lies more than 0.05 eV below this path's.", "No rate is given, since the barrier or the vibrations that were calculated don't support one."], "states": {"about": "All of these are r²SCAN+rVV10's, unless a key names another method. An atom's number is its place in the cell, and a bonded neighbour is any atom within about 1.3 times the sum of the covalent radii, which at a saddle can be a mere contact. Energies count from the surface before the step, with any arriving gas far away. An imaginary wavenumber is from DFT's curvature along a direction that the optimiser's model gave, so its size is a lower limit. A slab's gap and edges are those of the whole thin slab at its k-points, surface states and underside included, so they aren't the material's own. Where a molecule has no bound empty level, its LUMO is a state of its box. The dipole is the whole cell's, and is positive where its positive end is on top.", "in_order": [{"state": "the surface before the step", "is": "a minimum", "energy_eV": 0.0, "lengths_Å": {"H93–N131": 3.42, "W101–O92": 3.86, "O92–H93": 0.98, "W101–N131": 1.94}, "bonded_neighbours_Å": {"O92": "H93 0.98, Si71 1.60", "H93": "O92 0.98", "W101": "N106 1.74, N120 1.79, N131 1.94, O100 1.96", "N131": "C132 1.46, C130 1.46, W101 1.94"}, "bader_charges_e": {"O92": -1.49, "H93": 0.63, "W101": 2.53, "N131": -1.21}, "gap_eV": {"r²SCAN+rVV10": 4.16, "HSE06-D3(BJ)": 5.04}, "band_edges_from_the_vacuum_eV": {"r²SCAN+rVV10": {"highest_filled": -5.74, "lowest_empty": -1.59}, "HSE06-D3(BJ)": {"highest_filled": -6.33, "lowest_empty": -1.29}}, "dipole_e_Å": -0.11}, {"state": "the path's start", "is": "a minimum", "energy_eV": 0.2, "lengths_Å": {"H93–N131": 1.84, "W101–O92": 4.12, "O92–H93": 0.98, "W101–N131": 1.97}}, {"state": "the saddle", "is": "a saddle", "energy_eV": 0.7, "lengths_Å": {"H93–N131": 1.11, "W101–O92": 3.01, "O92–H93": 1.42, "W101–N131": 2.12}, "angles_deg": {"O92–H93–N131": 156, "W101–N131–H93": 95, "H93–O92–W101": 54, "N131–W101–O92": 54}, "imaginary_wavenumber_per_cm": 64, "bonded_neighbours_Å": {"O92": "Si71 1.57", "H93": "N131 1.11", "W101": "N120 1.74, N106 1.74, N131 2.12, O100 1.95", "N131": "H93 1.11, C132 1.47, C130 1.47, W101 2.12"}, "bader_charges_e": {"O92": -1.57, "H93": 0.55, "W101": 2.51, "N131": -1.21}, "gap_eV": {"r²SCAN+rVV10": 3.83, "HSE06-D3(BJ)": 4.77}, "dipole_e_Å": 0.28}, {"state": "the path's end", "is": "a minimum", "energy_eV": -0.01, "lengths_Å": {"H93–N131": 1.02, "W101–O92": 2.05, "O92–H93": 2.15, "W101–N131": 2.28}, "bonded_neighbours_Å": {"O92": "Si71 1.60, W101 2.05", "H93": "N131 1.02", "W101": "N120 1.75, N106 1.75, N131 2.28, O100 2.04, O92 2.05", "N131": "H93 1.02, C132 1.47, C130 1.48, W101 2.28"}, "bader_charges_e": {"O92": -1.53, "H93": 0.4, "W101": 2.63, "N131": -1.08}, "gap_eV": {"r²SCAN+rVV10": 3.7, "HSE06-D3(BJ)": 4.68}, "dipole_e_Å": 0.23}, {"state": "the surface after the step", "is": "a minimum", "lengths_Å": {"W101–O92": 1.95}, "bonded_neighbours_Å": {"O92": "Si71 1.61, W101 1.95", "W101": "N120 1.74, N106 1.75, O92 1.95, O100 1.96"}, "bader_charges_e": {"O92": -1.47, "W101": 2.59}, "gap_eV": {"r²SCAN+rVV10": 3.9, "HSE06-D3(BJ)": 4.83}, "band_edges_from_the_vacuum_eV": {"r²SCAN+rVV10": {"highest_filled": -6.09, "lowest_empty": -2.18}, "HSE06-D3(BJ)": {"highest_filled": -6.67, "lowest_empty": -1.84}}, "dipole_e_Å": -0.18}, {"state": "the leaving gas", "is": "a molecule of C₂H₇N", "lengths_Å": {"H93–N131": 1.01}, "bonded_neighbours_Å": {"H93": "N131 1.01", "N131": "H93 1.01, C132 1.45, C130 1.45"}, "bader_charges_e": {"H93": 0.34, "N131": -1.03}, "homo_lumo_gap_eV": {"r²SCAN+rVV10": 5.15, "HSE06-D3(BJ)": 5.6}}]}, "structures": {"about": "Positions in Å of the reacting groups and the atoms that hold them, with the vacuum along +z. The slab is periodic in its plane, so two bonded atoms may be printed a cell apart. The minima and saddles are r²SCAN+rVV10's.", "the path's start": "Si71 10.31 0.70 14.48; O92 11.24 0.76 15.78; H93 11.69 1.59 16.06; O100 11.27 5.25 15.76; W101 12.50 4.47 17.08; N106 13.98 5.40 17.13; N120 11.69 4.40 18.62; C130 14.06 2.46 15.68; N131 13.07 2.60 16.75; C132 13.30 1.62 17.82; H133 13.92 3.22 14.91; H134 13.95 1.48 15.21; H135 15.08 2.55 16.08; H136 12.49 1.67 18.55; H137 14.25 1.81 18.32; H138 13.33 0.62 17.39", "the saddle": "Si71 10.34 0.91 14.60; O92 11.21 1.31 15.84; H93 12.59 1.53 16.13; O100 11.30 5.01 15.57; W101 12.44 3.92 16.72; N106 13.87 4.89 16.93; N120 11.59 3.74 18.22; C130 14.56 2.14 15.53; N131 13.47 2.07 16.52; C132 13.90 1.40 17.76; H133 14.23 2.68 14.64; H134 14.85 1.13 15.24; H135 15.42 2.66 15.96; H136 13.03 1.21 18.38; H137 14.62 2.01 18.30; H138 14.37 0.44 17.50", "the path's end": "Si71 10.31 1.07 14.57; O92 11.14 1.74 15.76; H93 12.09 0.84 17.46; O100 11.30 4.78 15.48; W101 12.23 3.30 16.53; N106 13.89 3.76 16.23; N120 11.69 3.87 18.10; C130 13.87 0.60 16.52; N131 12.97 1.35 17.44; C132 13.53 1.38 18.80; H133 13.41 0.55 15.53; H134 14.04 -0.41 16.89; H135 14.82 1.12 16.44; H136 12.79 1.81 19.47; H137 14.42 2.00 18.81; H138 13.79 0.37 19.13"}, "notes_on_the_results": {"doubts": ["The step draws O100 and O92, which are to hold W101, from 4.4 to 3.5 Å apart. Its energies include any strain of that, and may be far lower at a closer pair."]}, "run_times": ["search for the lowest product with the learned potential PET-MAD and D3(BJ), 2 runs (138 to 148 atoms): 623 to 1,054 s each on 16 vCPUs (AMD EPYC).", "first guesses at the step's saddles with the learned potential PET-MAD and D3(BJ), 2 runs (138 to 148 atoms): 825 to 956 s each on 16 vCPUs (AMD EPYC).", "relaxations with a learned potential, and not DFT, 2 runs (128 to 138 atoms): 20 to 74 s each on one shared H100.", "checks of the proposed structures with the learned potential PET-MAD and D3(BJ), 3 runs (138 to 148 atoms): 134 to 303 s each on 8 vCPUs (AMD EPYC, Intel Xeon).", "r²SCAN+rVV10 relaxation in our DFT code, with the learned potential PET-MAD choosing the steps, 12 runs (101 to 138 atoms): 30 to 364 s each on 16 vCPUs (AMD EPYC, Intel Xeon).", "r²SCAN+rVV10 single point in our DFT code, with a search for lower electronic states, 15 runs (101 to 138 atoms): 40 to 381 s each on 16 vCPUs (AMD EPYC, AMD EPYC 9755, Intel Xeon).", "r²SCAN+rVV10 relaxation of a molecule in our DFT code, with the learned potential PET-MAD choosing the steps (47 atoms): 56 s on 16 vCPUs (AMD EPYC).", "r²SCAN+rVV10 single point of a molecule in our DFT code, with a search for lower electronic states (47 atoms): 54 s on 16 vCPUs (AMD EPYC).", "search for the step's paths with the learned potential PET-MAD and D3(BJ) (138 atoms): 4,891 s on 16 vCPUs (Intel Xeon).", "searches for saddles and their ends with a learned potential, and not DFT, 3 runs (138 atoms): 52 to 191 s each on one shared H100.", "turning groups about their bonds, with no energies: 3 s on 4 vCPUs (AMD EPYC).", "r²SCAN+rVV10 search for saddles and their ends in our DFT code, with the learned potential PET-MAD choosing the steps (138 atoms): 1,478 s on 16 vCPUs (Intel Xeon).", "r²SCAN+rVV10 relaxation of a molecule in our DFT code, with the learned potential PET-MAD choosing the steps, 2 runs (10 atoms): 17 to 21 s each on 8 vCPUs (AMD EPYC).", "r²SCAN+rVV10 single point of a molecule in our DFT code, with a search for lower electronic states, 2 runs (10 atoms): 19 to 20 s each on 8 vCPUs (AMD EPYC).", "rev-vdW-DF2 single point of a molecule in our DFT code, with a search for lower electronic states (10 atoms): 44 s on 8 vCPUs (Intel Xeon).", "RPBE single point of a molecule in our DFT code, with a search for lower electronic states (10 atoms): 24 s on 8 vCPUs (AMD EPYC).", "HSE06-D3(BJ) single point of a molecule in our DFT code, with a search for lower electronic states (10 atoms): 82 s on 8 vCPUs (Intel Xeon).", "ωB97M-V single point of a molecule in our DFT code, with a search for lower electronic states (10 atoms): 107 s on 8 vCPUs (AMD EPYC).", "rev-vdW-DF2 single point in our DFT code, with a search for lower electronic states (138 atoms): 67 s on 16 vCPUs (Intel Xeon).", "RPBE single point in our DFT code, with a search for lower electronic states (138 atoms): 60 s on 16 vCPUs (AMD EPYC).", "HSE06-D3(BJ) single point in our DFT code, with a search for lower electronic states (138 atoms): 611 s on 16 vCPUs (Intel Xeon).", "ωB97M-V single point in our DFT code, with a search for lower electronic states (138 atoms): 1,779 s on 16 vCPUs (Intel Xeon).", "rev-vdW-DF2 single points on 3 structures in our DFT code, with a search for lower electronic states (138 atoms): 516 s on 16 vCPUs (Intel Xeon).", "RPBE single points on 3 structures in our DFT code, with a search for lower electronic states (138 atoms): 129 s on 16 vCPUs (Intel Xeon).", "HSE06-D3(BJ) single points on 3 structures in our DFT code, with a search for lower electronic states (138 atoms): 904 s on 16 vCPUs (Intel Xeon).", "ωB97M-V single points on 3 structures in our DFT code, with a search for lower electronic states (138 atoms): 2,887 s on 16 vCPUs (AMD EPYC).", "r²SCAN+rVV10 force constants by finite differences in our DFT code, 4 runs (128 to 138 atoms): 941 to 1,594 s each on 16 vCPUs (AMD EPYC, Intel Xeon).", "r²SCAN+rVV10 force constants by finite differences in our DFT code (10 atoms): 386 s on 8 vCPUs (AMD EPYC)."]}